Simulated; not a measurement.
{"formula": "SrNb4O6", "space_group": "P4/mmm", "property": "core-level shift in X-ray photoemission", "of": {"line": "O 1s", "reference": "IrO₂, in space group 136"}, "method": {"name": "r²SCAN without spin–orbit coupling, with a core electron lifted to the Fermi level on one atom in a supercell of 88 atoms, and the valence electrons relaxed (ΔSCF). Our own script subtracts the reference crystal's result", "program": "VASP 6.6.1", "known_error": "In our tests on 43 lines of metals it missed the measured shifts by 0.3 eV on average, and Pd's and Pt's in intermetallics were about 0.6 too high."}, "notes": ["The sites of O are numbered as the structure lists them, and a value without a site is the mean over its atoms.", "A positive shift is a higher binding energy than the reference's. The initial-state part is from the level's depth in the ground state, and the screening part is positive where the hole is screened less well than in the reference. Satellites, vibrations and surfaces are left out.", "The level's depth is from the crystal's own cell, and the screening part from two runs of the supercell with the same settings, with the hole and without. There the hole's atom is a species of its own, and the others may have softer PAW files.", "The reference was calculated at its measured structure."], "caution": "The crystal's structure or ground state is in some doubt; see the notes after the results.", "values": {"binding_energy_from_the_fermi_level_eV": 531.16, "binding_energy_shift_eV": 1.16, "initial_state_part_eV": 0.53, "screening_part_eV": 0.63, "binding_energy_from_the_fermi_level_by_site_eV": {"O1": 531.5, "O2": 530.67, "O3": 531.82, "O4": 530.71, "O5": 531.13}, "binding_energy_shift_by_site_eV": {"O1": 1.5, "O2": 0.67, "O3": 1.82, "O4": 0.71, "O5": 1.13}, "initial_state_part_by_site_eV": {"O1": 0.84, "O2": 0.1, "O3": 1.12, "O4": 0.04, "O5": 0.53}, "screening_part_by_site_eV": {"O1": 0.65, "O2": 0.57, "O3": 0.7, "O4": 0.67, "O5": 0.6}, "counted_from": "the Fermi level", "reference_counted_from": "the Fermi level"}, "structure": {"cell": {"a": 4.172, "c": 16.238}, "sites": [["Sr", "2g", 0, 0, 0.125], ["Nb", "1c", 0.5, 0.5, 0], ["Nb", "1d", 0.5, 0.5, 0.5], ["Nb", "2h", 0.5, 0.5, 0.2485], ["Nb", "4i", 0, 0.5, 0.3685], ["O", "2e", 0, 0.5, 0.5], ["O", "2f", 0, 0.5, 0], ["O", "2g", 0, 0, 0.3738], ["O", "2h", 0.5, 0.5, 0.119], ["O", "4i", 0, 0.5, 0.2378]], "relaxed_in": "r²SCAN", "starting_structure": "a calculated one from the Materials Project"}, "ground_state": {"method": "r²SCAN", "program": "our DFT code", "energy_above_hull_meV_per_atom": 12, "magnetic_order": "none"}, "notes_on_the_results": {"notes": ["The remaining notes are on the crystal's structure and ground state.", "Another structure of this formula, in space group P4/mmm too but with its atoms arranged differently, lies 7 meV per atom below the crystal."]}, "run_times": {"this_property": ["VASP, r²SCAN ground state with its core levels, 2 runs: 61 s (6 atoms, 1,408 k-points) and 11 min (22 atoms, 288 k-points) on 16 vCPUs.", "VASP, r²SCAN ΔSCF core-level binding energy from a ground state and a core-hole run, 6 runs: from 15 min (48 atoms, 75 k-points) to 33 min (88 atoms, 32 k-points) on 16 vCPUs, summing to 2.7 h.", "Together these used 46 vCPU-hours.", "Its runs, timed or not, include those on its reference."]}}